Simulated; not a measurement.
{"material": "amorphous Hf₄₀Y₂₈Ta₂₇La₅ oxide", "nominal_atomic_percent": {"Hf": 13.47, "La": 1.68, "O": 66.33, "Ta": 9.09, "Y": 9.43}, "how_its_cells_were_made": "The learned potential PET-MAD-S 1.6 cooled 6 melts of about 99 atoms (starting temperature 4200 to 4500 K) at 93 to 99 K/ps, with its pressure corrected to DFT's, to 45% of their starting temperature, and then to 300 K in a few ps. VASP, in r²SCAN+rVV10 without spin, then relaxed each glass's atoms and volume at 0 K. Springs kept the hot anions from pairing. So fast a quench leaves more disorder than a real glass has, and the composition may really crystallise or unmix.", "cell": "Number 6 of 6. One cell's values scatter about the glass's.", "atoms_in_the_cell": {"Hf": 13, "La": 2, "O": 65, "Ta": 9, "Y": 9}, "structure": {"method": "A learned potential's quench, last relaxed in r²SCAN+rVV10 by our DFT code.", "cubic_cell_side_angstrom": 10.885, "positions_angstrom": {"Hf": [[9.78, 9.01, 3.01], [4.29, 7.57, 4.77], [10.32, 5.73, 1.68], [5.17, 5.17, 2.49], [3.48, 6.63, 7.66], [7.73, 6.8, 10.81], [8.06, 4.65, 7.92], [5.07, 4.48, 5.77], [4.52, 9.69, 7.39], [1.49, 0.25, 2.29], [7.18, 1.65, 6.85], [7.2, 7.78, 7.54], [10.33, 2.36, 3.58]], "La": [[3.98, 1.47, 4.31], [1.15, 9.87, 5.94]], "O": [[1.64, 5.66, 7.26], [1.11, 9.49, 9.58], [3.21, 9.75, 1.88], [8.67, 2.24, 2.21], [10.44, 0.28, 3.07], [4.32, 7.3, 2.62], [3.75, 8.32, 8.79], [5.31, 9.31, 4.25], [0.85, 4.54, 0.36], [10.82, 8.12, 7.67], [8.67, 3.22, 4.55], [4.85, 5.14, 7.69], [7.8, 8.91, 5.96], [10.38, 8.9, 4.76], [5.64, 6.04, 4.38], [1.06, 2.27, 2.3], [5.43, 2.43, 7.7], [10.78, 5.75, 5.38], [5.82, 0.04, 6.18], [0.32, 0.57, 7.78], [7.96, 0.87, 5.0], [7.03, 4.68, 6.25], [1.62, 0.62, 0.1], [8.78, 2.87, 7.26], [3.97, 0.2, 8.81], [9.7, 10.24, 10.28], [5.36, 7.64, 6.65], [3.22, 0.5, 6.52], [2.12, 2.52, 8.78], [10.48, 4.38, 3.09], [6.23, 9.26, 8.45], [0.53, 2.77, 5.32], [8.83, 5.12, 0.5], [6.95, 6.24, 8.98], [7.24, 3.72, 9.48], [5.81, 3.18, 1.86], [3.12, 8.57, 6.37], [7.14, 4.58, 3.13], [8.61, 8.12, 9.14], [10.11, 4.85, 8.26], [3.85, 4.13, 3.77], [5.95, 2.7, 4.96], [4.42, 2.53, 10.45], [3.34, 3.13, 6.2], [9.33, 6.95, 2.99], [2.14, 0.07, 4.11], [7.77, 9.5, 3.13], [5.2, 10.51, 0.35], [8.71, 6.45, 6.83], [7.06, 1.37, 0.16], [6.04, 0.89, 2.88], [9.74, 7.6, 0.5], [6.09, 5.86, 0.72], [2.94, 7.66, 0.41], [0.74, 9.13, 2.0], [7.83, 0.54, 8.21], [1.34, 6.47, 1.92], [3.48, 5.92, 5.67], [3.51, 1.45, 1.87], [2.31, 7.85, 4.15], [3.19, 5.57, 9.41], [0.74, 6.8, 9.8], [10.35, 2.16, 9.88], [7.07, 8.53, 0.56], [3.54, 4.81, 0.96]], "Ta": [[0.22, 0.45, 9.65], [5.29, 1.51, 0.95], [3.61, 1.88, 7.79], [2.38, 8.06, 2.31], [2.17, 5.92, 0.04], [10.75, 6.3, 7.16], [10.47, 8.31, 9.73], [7.2, 2.66, 3.4], [7.04, 10.11, 4.83]], "Y": [[2.28, 2.81, 0.45], [1.84, 4.58, 4.92], [8.61, 5.46, 4.59], [5.24, 4.61, 9.88], [3.22, 9.71, 10.39], [0.07, 2.81, 7.53], [7.35, 10.31, 9.98], [5.66, 9.18, 2.04], [8.58, 2.93, 0.08]]}}, "density": {"method": "The volume that VASP's r²SCAN+rVV10 gave after the learned potential's quench.", "known_error": "It was 4% from the measured density (root mean square) in 45 oxide glasses and dense films.", "g_per_cm3": 7.81}, "thermal_conductivity": {"method": "Calculated by the harmonic theory of Allen and Feldman, in r²SCAN+rVV10 without spin, by our plane-wave PAW DFT code. That relaxed the cell's atoms again at its volume, to 0.003 eV/Å, and found its force constants by perturbation theory, at 500 eV and Γ. They were interpolated to 4×4×4 wavevectors, with the long-ranged forces of the Born charges. A mode's diffusivity sums its couplings to the others by the heat flux, and we gave that sum's delta function a Gaussian's standard deviation of 1.1 meV, which is four spacings of the lower half of the modes. The modes have Bose–Einstein statistics, and the structure is frozen at every temperature. Anharmonicity, the long free paths of sound waves, any electrons' heat and a film's interfaces are left out.", "known_error": "It usually reads low, and it failed its check on films. For about 55 bulk oxide glasses at room temperature, it gave a median 0.8 of the measured value, and 0.65 to 1.1 for eight in ten. About a quarter of those were measured as diffusivities, which we multiplied by our own heat capacities. For 19 oxide and nitride films the median was 0.8 too, but that range was 0.5 to 1.6, and it predicted the changes between one laboratory's films no better than assuming none. In–Zn and In–Ga–Zn oxides read 0.45 to 0.75, and no oxide of Hf or Zr could be checked. Other temperatures are nearly unchecked, and the cold values can be much lower still, as Si₃N₄'s was at 100 K.", "cautions": ["Some of these results are doubtful; see the notes after them."], "at_300_k_w_per_m_k": 0.813, "along_x_y_and_z_at_300_k_w_per_m_k": [0.802, 0.824, 0.812], "by_temperature_w_per_m_k": {"100 K": 0.419, "150 K": 0.569, "200 K": 0.678, "250 K": 0.757, "300 K": 0.813, "400 K": 0.882, "500 K": 0.921, "600 K": 0.944}, "notes_on_the_results": {"cautions": ["In this cell, some interpolated modes away from Γ are imaginary, and are left out."]}}, "dielectric_response": {"method": "Perturbation theory in r²SCAN+rVV10 by our DFT code, on a shifted 2×2×2 mesh, with the ions' part from the harmonic modes at Γ. One soft mode can dominate that part in a cell.", "known_error": "These weren't themselves checked against measurements. In 356 oxide cells both constants were a median 2% above those of a method in VASP, whose static constant erred by about 25% against measured oxides. That one was 1.6 to 1.8 times too high for five of nine films with much La or Zr, and only 0.4 to 0.6 of the four highest measured constants, those of Nb₂O₅, SrTa₂O₆, LaLuO₃ and a bismuth borate.", "electronic_dielectric_constant": 4.23, "static_dielectric_constant": 20.8, "mean_born_charges_e": {"Hf": 4.91, "La": 4.26, "O": -2.45, "Ta": 5.6, "Y": 4.03}}, "run_times": ["r²SCAN+rVV10 relaxation, perturbation theory with a field and Allen–Feldman sums in our DFT code (98 atoms): 677 s on 16 vCPUs (AMD EPYC)."]}